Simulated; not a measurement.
{"formula": "LaGaO3", "space_group": "Pm-3m", "property": "lattice thermal conductivity", "of": {"temperature_K": 300}, "method": {"name": "harmonic phonons by finite displacements in r²SCAN", "program": "Our DFT code for the forces and phonopy 4.13 for the interpolation, with our own scripts for the force constants and sums", "known_error": "In our tests of r²SCAN, 11 of 136 crystals with a measured structure had an imaginary mode, and in 7 crystals whose lowest mode was at 20i to 73i cm⁻¹, VASP's lay within 9 cm⁻¹ of it."}, "notes": ["The remaining notes are on the crystal's structure and ground state.", "The gap in r²SCAN is typically 20 to 30% too narrow, by our tests."], "caution": "Some of these results are doubtful; see the notes after them.", "structure": {"cell": {"a": 3.878}, "sites": [["La", "1a", 0, 0, 0], ["Ga", "1b", 0.5, 0.5, 0.5], ["O", "3c", 0, 0.5, 0.5]], "relaxed_in": "r²SCAN", "starting_structure": "a calculated one from the Materials Project"}, "values": {"conductivity_W_per_m_K": null}, "ground_state": {"method": "r²SCAN", "program": "our DFT code", "energy_above_hull_meV_per_atom": 40, "magnetic_order": "none"}, "notes_on_the_results": {"notes": ["No conductivity was calculated, since the Boltzmann equation needs every phonon to be real.", "There are imaginary modes at 10 of the 20 wavevectors that were calculated. The lowest calculated mode is 202i cm⁻¹ at R. It has 100% of its kinetic energy on O. O moves furthest. So the crystal would distort at 0 K, unless zero-point motion prevents it. Heat can make such a structure stable, which harmonic phonons can't show.", "The remaining notes are on the crystal's structure and ground state.", "The crystal lies 40 meV per atom above another structure of this formula, a measured one (COD 1526869) in space group Pnma."]}, "run_times": {"this_property": ["Our DFT code, r²SCAN single point, 24 runs: from 6 s (5 atoms, 6×6×6 k-mesh) to 33 s (15 atoms, 72 k-points) on 4 vCPUs (AMD EPYC), summing to 7.8 min.", "Our DFT code, r²SCAN single point, 43 runs (30 atoms, 36 k-points): 14 to 25 s each on 16 vCPUs, summing to 13 min.", "Our DFT code, r²SCAN DFPT permittivity and Born charges with their ground state (5 atoms, 256 k-points, further k-points of its own for the field's response): 9 s on 4 vCPUs (AMD EPYC).", "phonopy, phonon spectrum and thermal properties from given force constants (5 atoms): 2 s on 4 vCPUs (AMD EPYC).", "phonopy, phonon density of states from given force constants (5 atoms): 9 s on 4 vCPUs (AMD EPYC).", "Together these used 3.9 vCPU-hours."]}}